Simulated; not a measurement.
{"material": "amorphous Al₀.₆Ge₀.₄O₁.₇ on GaN", "family": "amorphous insulators on GaN and silicon carbide", "design": {"channel": "GaN", "host": "Al", "guest": "Ge", "share": 0.4, "nitrogen": 0}, "what": "one cell of amorphous Al₀.₆Ge₀.₄O₁.₇", "formula": "Al26Ge17O73", "method": "Quenched from the melt with the learned potential PET-MAD, which also gave the vibrations, and relaxed with its cell in r²SCAN (our DFT code). The gap with vibrations is from one snapshot, so its difference from the gap at rest is noisy. A gap is at Γ. It passes over one filled level for every 20 anions, and up to as many empty ones that are spread over fewer than ten atoms. The optical permittivity is from r²SCAN in VASP.", "check_against_measurements": {"summary": "Barriers for holes were compared with 18 photoemission values from three groups, mostly of simple oxides on GaN. A change of insulator within one group's values was 0.63 eV off, against 1.03 eV for predicting no change, but among the metal oxides alone it was hardly better than predicting no change. Barriers for electrons failed the same check (1.6 eV off, no better than no change), and oxynitrides, the interface's own dipole and the other properties are unchecked.", "properties": {"barrier for holes": {"bar": "missed, with an error in a change of 0.63 eV, where 0.5 was allowed and predicting no change gives 1.03", "least_change_taken_as_resolved": "0.65 eV"}}, "failed": {"barrier for electrons": "an error in a change of 1.63 eV, against a bar of 0.50 and 1.60 for predicting no change"}}, "known_limit": "Against 12 measured cases on GaN and SiC, ten of this method's conduction edges were within about 0.8 eV, as often high as low. MgO's was about 3 eV too low, and that of an oxide of Al and Ti 1.5 eV too high. So a change in the barrier for electrons between insulators was no better than predicting none.", "caveats": ["By our own rule, a cell is partly crystallised if its cations' strongest Bragg peak is over half a perfect crystal's. Glassy ones have 0.15 to 0.4 of it, and some lie between.", "The hybrid's gaps of these glasses can miss those of real films by about 2 eV either way. Silica's is 9.9 eV against a measured 8.9 (Afanas'ev and Stesmans, 2000), and MgO's barriers on GaN are 2.3 eV for holes and 0.1 for electrons, against a measured 1.2 and 2.8 (Supardan and colleagues, 2019)."], "quench_ps": 14.4, "partly_crystallised": false, "density_g_cm3": 3.07, "optical_permittivity_zz": 2.527, "gap_ev": {"r2scan": 3.943, "hse06": 5.119, "dielectric_dependent_pbe0": 7.389, "dielectric_dependent_pbe0_with_vibrations": 6.96}, "cations": {"Al": {"anions_around": 4.346, "median_bond_angstrom": 1.792}, "Ge": {"anions_around": 4.176, "median_bond_angstrom": 1.758}}, "largest_force_left_ev_angstrom": 0.032, "structure_from_learned_potential": {"lattice_angstrom": [[11.961, 0.0, 0.0], [0.0, 11.961, 0.0], [0.0, 0.0, 11.961]], "sites_fractional": [["O", 0.2323, 0.0792, 0.5978], ["O", 0.5013, 0.8832, 0.6339], ["O", 0.129, 0.8766, 0.628], ["O", 0.2267, 0.366, 0.8599], ["O", 0.6817, 0.3341, 0.1812], ["O", 0.0583, 0.5665, 0.2469], ["O", 0.4937, 0.507, 0.1601], ["Ge", 0.0671, 0.7977, 0.7323], ["O", 0.723, 0.541, 0.1106], ["O", 0.8615, 0.0154, 0.4672], ["O", 0.2586, 0.2358, 0.401], ["O", 0.1658, 0.7456, 0.8228], ["O", 0.4334, 0.4646, 0.7724], ["O", 0.0551, 0.9837, 0.7897], ["Al", 0.5231, 0.3658, 0.2185], ["O", 0.5118, 0.2369, 0.1445], ["Ge", 0.3584, 0.5279, 0.2236], ["Al", 0.1269, 0.5975, 0.1263], ["O", 0.8553, 0.3277, 0.5481], ["O", 0.6273, 0.0744, 0.8479], ["O", 0.7621, 0.9163, 0.2824], ["Ge", 0.3759, 0.4736, 0.6399], ["Ge", 0.7945, 0.4252, 0.1564], ["Al", 0.59, 0.5433, 0.052], ["Ge", 0.7768, 0.9943, 0.5818], ["O", 0.6459, 0.0753, 0.2311], ["Al", 0.5131, 0.8151, 0.7593], ["O", 0.7371, 0.1807, 0.3914], ["O", 0.4018, 0.8524, 0.8558], ["Al", 0.5287, 0.4125, 0.485], ["Al", 0.8781, 0.2403, 0.9594], ["Al", 0.945, 0.7309, 0.9569], ["O", 0.2754, 0.181, 0.1573], ["O", 0.2503, 0.8617, 0.9953], ["Ge", 0.7477, 0.0373, 0.363], ["O", 0.1087, 0.3333, 0.2381], ["Al", 0.1058, 0.5394, 0.6715], ["O", 0.3025, 0.8396, 0.2867], ["O", 0.4913, 0.6737, 0.756], ["O", 0.3901, 0.2586, 0.9524], ["Ge", 0.9732, 0.007, 0.909], ["O", 0.8026, 0.8881, 0.6695], ["Al", 0.2905, 0.7574, 0.8922], ["O", 0.4689, 0.5501, 0.5428], ["O", 0.2775, 0.062, 0.843], ["Al", 0.7988, 0.8448, 0.8101], ["O", 0.1085, 0.7968, 0.403], ["O", 0.0519, 0.3963, 0.6558], ["O", 0.1468, 0.2009, 0.7686], ["Ge", 0.9838, 0.4666, 0.9536], ["Al", 0.7401, 0.2462, 0.5207], ["Al", 0.4747, 0.3391, 0.8546], ["Al", 0.2863, 0.22, 0.8412], ["O", 0.6164, 0.3185, 0.5543], ["O", 0.8803, 0.3709, 0.046], ["O", 0.336, 0.5714, 0.359], ["O", 0.3234, 0.6092, 0.9091], ["Ge", 0.181, 0.1322, 0.4749], ["O", 0.6459, 0.8338, 0.8277], ["O", 0.4126, 0.354, 0.5603], ["Al", 0.214, 0.5048, 0.9047], ["Al", 0.3965, 0.174, 0.0745], ["O", 0.106, 0.9093, 0.1918], ["O", 0.6643, 0.9175, 0.0431], ["O", 0.2429, 0.5165, 0.6344], ["O", 0.0415, 0.4363, 0.4423], ["Al", 0.098, 0.3355, 0.7865], ["Al", 0.3456, 0.968, 0.9367], ["O", 0.5887, 0.2847, 0.7648], ["O", 0.4929, 0.7451, 0.4037], ["O", 0.9874, 0.3386, 0.8837], ["O", 0.1627, 0.0323, 0.3721], ["O", 0.5354, 0.4602, 0.9404], ["Ge", 0.1686, 0.8968, 0.3189], ["O", 0.8104, 0.2376, 0.831], ["Al", 0.6482, 0.9334, 0.1901], ["O", 0.0005, 0.8859, 0.9868], ["Ge", 0.024, 0.438, 0.2981], ["O", 0.2952, 0.722, 0.5393], ["O", 0.94, 0.7732, 0.803], ["Ge", 0.512, 0.9878, 0.5391], ["O", 0.4221, 0.0399, 0.0318], ["O", 0.117, 0.4876, 0.024], ["O", 0.5481, 0.4112, 0.3491], ["Ge", 0.3952, 0.6573, 0.4623], ["O", 0.502, 0.1184, 0.5915], ["Ge", 0.9966, 0.33, 0.5329], ["O", 0.9086, 0.585, 0.9537], ["O", 0.4379, 0.9779, 0.4144], ["Al", 0.1562, 0.7644, 0.5331], ["O", 0.5269, 0.8616, 0.2128], ["Al", 0.1211, 0.8505, 0.0651], ["O", 0.7469, 0.1562, 0.0354], ["O", 0.6563, 0.9772, 0.4886], ["O", 0.0516, 0.1985, 0.5085], ["O", 0.8006, 0.7684, 0.9493], ["O", 0.9754, 0.1316, 0.9781], ["Al", 0.6566, 0.7844, 0.9676], ["Al", 0.7117, 0.0313, 0.9582], ["Ge", 0.2416, 0.2735, 0.2604], ["Al", 0.4731, 0.5829, 0.8641], ["O", 0.0704, 0.7101, 0.0523], ["Al", 0.492, 0.25, 0.642], ["O", 0.3895, 0.2579, 0.747], ["O", 0.74, 0.1356, 0.6361], ["Ge", 0.44, 0.8607, 0.3256], ["O", 0.2725, 0.5994, 0.1356], ["O", 0.8291, 0.9809, 0.8775], ["O", 0.3501, 0.3785, 0.2333], ["Ge", 0.6923, 0.1813, 0.7765], ["Al", 0.1719, 0.0589, 0.7304], ["O", 0.8794, 0.4192, 0.274], ["O", 0.0701, 0.674, 0.6245], ["Al", 0.6559, 0.1921, 0.1476], ["O", 0.5639, 0.6701, 0.9831], ["O", 0.0927, 0.5219, 0.8178]]}, "structure_after_r2scan": {"lattice_angstrom": [[11.68, -0.077, 0.181], [-0.077, 11.663, -0.307], [0.181, -0.307, 12.338]], "sites_fractional": [["O", 0.2415, 0.0834, 0.5819], ["O", 0.5064, 0.8679, 0.6332], ["O", 0.1507, 0.8915, 0.6444], ["O", 0.2168, 0.3595, 0.8418], ["O", 0.6751, 0.3446, 0.1831], ["O", 0.0601, 0.5672, 0.2409], ["O", 0.493, 0.519, 0.174], ["Ge", 0.0711, 0.8125, 0.7442], ["O", 0.7221, 0.5528, 0.1136], ["O", 0.8799, 0.984, 0.4728], ["O", 0.2631, 0.246, 0.3945], ["O", 0.1713, 0.7494, 0.8196], ["O", 0.4292, 0.4556, 0.7933], ["O", 0.0503, 0.9722, 0.7952], ["Al", 0.5129, 0.3719, 0.2202], ["O", 0.5019, 0.2511, 0.1282], ["Ge", 0.3483, 0.5372, 0.2275], ["Al", 0.1262, 0.5994, 0.1212], ["O", 0.856, 0.334, 0.5522], ["O", 0.6226, 0.0661, 0.8355], ["O", 0.7626, 0.9227, 0.2669], ["Ge", 0.4056, 0.5157, 0.6668], ["Ge", 0.7932, 0.4344, 0.1539], ["Al", 0.5866, 0.5449, 0.0601], ["Ge", 0.787, 0.9792, 0.5861], ["O", 0.632, 0.0905, 0.2146], ["Al", 0.5109, 0.7987, 0.7523], ["O", 0.757, 0.1605, 0.3993], ["O", 0.4038, 0.8411, 0.8532], ["Al", 0.5226, 0.4073, 0.4885], ["Al", 0.8735, 0.2434, 0.9535], ["Al", 0.9411, 0.7317, 0.9582], ["O", 0.2682, 0.1724, 0.1567], ["O", 0.2475, 0.8711, 0.9957], ["Ge", 0.7717, 0.0151, 0.3771], ["O", 0.0947, 0.3228, 0.2447], ["Al", 0.1183, 0.5563, 0.6873], ["O", 0.3036, 0.8382, 0.29], ["O", 0.4824, 0.6461, 0.7495], ["O", 0.3689, 0.2613, 0.9497], ["Ge", 0.969, 0.0065, 0.9152], ["O", 0.8124, 0.8803, 0.6759], ["Al", 0.2857, 0.7554, 0.9003], ["O", 0.4815, 0.5611, 0.5374], ["O", 0.2738, 0.0504, 0.8273], ["Al", 0.799, 0.8358, 0.8115], ["O", 0.109, 0.8089, 0.4232], ["O", 0.0631, 0.4079, 0.6521], ["O", 0.1381, 0.1846, 0.7543], ["Ge", 0.9868, 0.4712, 0.9449], ["Al", 0.7453, 0.24, 0.522], ["Al", 0.4726, 0.329, 0.8586], ["Al", 0.2776, 0.2118, 0.8315], ["O", 0.6165, 0.3121, 0.5475], ["O", 0.8797, 0.3739, 0.0437], ["O", 0.3235, 0.571, 0.3643], ["O", 0.3211, 0.6092, 0.9187], ["Ge", 0.1869, 0.1404, 0.4693], ["O", 0.6423, 0.8139, 0.8228], ["O", 0.4207, 0.3741, 0.5921], ["Al", 0.2149, 0.4985, 0.8986], ["Al", 0.386, 0.1795, 0.0654], ["O", 0.0981, 0.8872, 0.2049], ["O", 0.6523, 0.9243, 0.0357], ["O", 0.2635, 0.5466, 0.6672], ["O", 0.036, 0.4501, 0.4384], ["Al", 0.0904, 0.3238, 0.7699], ["Al", 0.3451, 0.9699, 0.9226], ["O", 0.5983, 0.2886, 0.7631], ["O", 0.4997, 0.7365, 0.3878], ["O", 0.9807, 0.3402, 0.8714], ["O", 0.1598, 0.0403, 0.3638], ["O", 0.5348, 0.4521, 0.9534], ["Ge", 0.1667, 0.8945, 0.3255], ["O", 0.8176, 0.2199, 0.8249], ["Al", 0.644, 0.9488, 0.182], ["O", 0.997, 0.8908, 0.9959], ["Ge", 0.0176, 0.4426, 0.2977], ["O", 0.3075, 0.735, 0.5395], ["O", 0.9412, 0.7679, 0.8091], ["Ge", 0.5192, 0.9762, 0.5443], ["O", 0.4254, 0.0471, 0.0117], ["O", 0.1197, 0.4833, 0.0193], ["O", 0.5221, 0.3939, 0.355], ["Ge", 0.4005, 0.6563, 0.4586], ["O", 0.5174, 0.1119, 0.5988], ["Ge", 0.0004, 0.3447, 0.5301], ["O", 0.9005, 0.5849, 0.9577], ["O", 0.4473, 0.9709, 0.423], ["Al", 0.1657, 0.7755, 0.5429], ["O", 0.5299, 0.8596, 0.2098], ["Al", 0.1178, 0.8544, 0.0714], ["O", 0.7374, 0.1678, 0.021], ["O", 0.6687, 0.9552, 0.4938], ["O", 0.0553, 0.208, 0.5085], ["O", 0.7942, 0.768, 0.9494], ["O", 0.9769, 0.1389, 0.9781], ["Al", 0.6483, 0.7859, 0.9647], ["Al", 0.6984, 0.0361, 0.9503], ["Ge", 0.2342, 0.272, 0.2586], ["Al", 0.4734, 0.5746, 0.8808], ["O", 0.0711, 0.7092, 0.0457], ["Al", 0.4964, 0.2528, 0.6452], ["O", 0.398, 0.238, 0.7528], ["O", 0.7509, 0.128, 0.6316], ["Ge", 0.4452, 0.8567, 0.3242], ["O", 0.2729, 0.6137, 0.1411], ["O", 0.8242, 0.9772, 0.881], ["O", 0.3358, 0.3846, 0.2226], ["Ge", 0.6937, 0.1743, 0.7689], ["Al", 0.1759, 0.0403, 0.709], ["O", 0.8707, 0.4292, 0.2717], ["O", 0.0766, 0.6872, 0.6322], ["Al", 0.6457, 0.202, 0.1353], ["O", 0.5558, 0.6668, 0.9823], ["O", 0.0895, 0.5338, 0.8269]]}, "run_times": ["r²SCAN and HSE06 on the channel's crystal in our DFT code (4 atoms): 11 s on 16 vCPUs (Intel Xeon).", "melt, quench and vibrations of the glass with PET-MAD, 6 runs (116 atoms): 2,377 to 3,209 s each on 4 vCPUs (AMD EPYC).", "r²SCAN relaxation of the glass in our DFT code, 6 runs (116 atoms): 170 to 387 s each on 16 vCPUs (AMD EPYC, Intel Xeon).", "levels of the glass in our DFT code, once with HSE06 and twice with dielectric-dependent PBE0, 6 runs (116 atoms): 204 to 743 s each on 16 vCPUs (AMD EPYC, Intel Xeon).", "melt and quench of the insulator on the channel with PET-MAD, 10 runs (304 atoms): 1,402 to 1,992 s each on 16 vCPUs (AMD EPYC).", "r²SCAN relaxation of the stack in our DFT code, 10 runs (394 atoms): 361 to 663 s each on 16 vCPUs (AMD EPYC, Intel Xeon)."]}